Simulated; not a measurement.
{"formula": "CaIn2O4", "space_group": "Fd-3m", "property": "lattice thermal conductivity", "of": {"temperature_K": 600}, "method": {"name": "the phonons' Boltzmann equation with three-phonon, four-phonon and isotope scattering, and wave-like tunnelling between branches, on forces from r²SCAN", "program": "The DFT code, phono3py 4.13 and FourPhonon 1.3, with our own scripts for the force constants", "known_error": "In our test of r²SCAN near 300 K on 44 crystals that are bonded in three dimensions, it lay typically 13% above single crystals' measured values and 50% above polycrystals', and one in ten was off by a factor of 2."}, "notes": ["The crystal is taken as perfectly ordered, and any mixing of its elements on one kind of site, as in a solid solution, would usually lower the conductivity, and greatly if their masses differ widely.", "The conductivity is a mean over directions, for the perfect lattice as it is at 0 K, whether or not that survives to this temperature.", "The force constants were fitted to the forces in 44 randomly displaced supercells, with Born charges found by perturbation theory with r²SCAN.", "The strongest bonds set the cubic forces' share, which says little of a loosely held atom.", "The carriers' medians are weighted by the heat that each mode carries, and that of the free path needn't be the product of the other two. These medians follow whichever modes still carry the heat, so more scattering can raise them.", "Branches are counted from the lowest at each wavevector.", "The phonons' mesh has 729 wavevectors, and a listed mode's share of the heat is that of all its equivalent wavevectors together. The modes nearest Γ also stand for the longer waves that the mesh misses, so their shares, and those of the lowest frequencies, depend on the mesh.", "Tunnelling between branches is in the conductivity, and is left out of the shares of the heat and of the medians.", "The grains' walls are taken to scatter every phonon.", "Wavevectors q are in the reciprocal axes of the conventional cell.", "The remaining notes are on the crystal's structure and ground state.", "The gap in r²SCAN is typically 20 to 30% too narrow, by our tests."], "caution": "The crystal's structure or ground state is in some doubt; see the notes after the results.", "values": {"conductivity_W_per_m_K": 6.8, "isotopically_pure_conductivity_W_per_m_K": 6.8, "conductivity_in_100_nm_grains_W_per_m_K": 4.2, "frequency_below_which_heat_is_carried_in_100_nm_grains_cm-1": {"50%": 70, "90%": 208}, "percent_of_heat_by_the_lowest_three_branches_in_100_nm_grains": 72, "lattice_thermal_diffusivity_mm2_per_s": 2.5, "isochoric_heat_capacity_MJ_per_m3_K": 2.74, "heat_carriers": {"median_free_path_nm": 59, "median_speed_km_per_s": 3.0, "median_lifetime_ps": 16, "percent_of_heat_capacity_that_carries_half_the_heat": 0.56}, "frequency_below_which_heat_is_carried_cm-1": {"50%": 50, "90%": 136}, "percent_of_heat_by_frequency_cm-1": {"0 to 25": 9, "25 to 50": 41, "50 to 75": 20, "75 to 100": 13, "100 to 125": 4, "125 to 150": 4, "150 to 175": 1, "175 to 200": 1, "200 to 225": 1, "225 to 250": 1, "over 250": 4}, "percent_of_heat_by_branch": {"1": 25, "2": 34, "3": 25, "4": 1, "5": 1, "6": 4, "7 to 42": 10}, "modes_that_carry_the_most_heat": [{"branch": 3, "at": "q = (1/9, 1/9, 1/9)", "equivalent_wavevectors": 8, "frequency_cm-1": 43, "speed_km_per_s": 6.1, "lifetime_ps": 41, "percent_of_heat": 10.2}, {"branch": 3, "at": "q = (2/9, 0, 0)", "equivalent_wavevectors": 6, "frequency_cm-1": 44, "speed_km_per_s": 5.5, "lifetime_ps": 34, "percent_of_heat": 4.7}, {"branch": 1, "at": "q = (1/9, 1/9, 1/9)", "equivalent_wavevectors": 8, "frequency_cm-1": 17, "speed_km_per_s": 2.5, "lifetime_ps": 100, "percent_of_heat": 4.1}, {"branch": 2, "at": "q = (1/9, 1/9, 1/9)", "equivalent_wavevectors": 8, "frequency_cm-1": 17, "speed_km_per_s": 2.5, "lifetime_ps": 100, "percent_of_heat": 4.1}, {"branch": 2, "at": "q = (2/9, 2/9, 0)", "equivalent_wavevectors": 12, "frequency_cm-1": 37, "speed_km_per_s": 3.3, "lifetime_ps": 47, "percent_of_heat": 4.0}, {"branch": 3, "at": "q = (1/3, 1/9, 1/9)", "equivalent_wavevectors": 24, "frequency_cm-1": 76, "speed_km_per_s": 5.1, "lifetime_ps": 11, "percent_of_heat": 3.9}, {"branch": 2, "at": "q = (2/9, 0, 0)", "equivalent_wavevectors": 6, "frequency_cm-1": 26, "speed_km_per_s": 3.2, "lifetime_ps": 81, "percent_of_heat": 3.9}, {"branch": 1, "at": "q = (2/9, 0, 0)", "equivalent_wavevectors": 6, "frequency_cm-1": 26, "speed_km_per_s": 3.2, "lifetime_ps": 81, "percent_of_heat": 3.9}], "heat_capacity_weighted_anharmonic_linewidth_percent_of_frequency": 3.6, "cubic_forces_at_classical_thermal_displacements_percent_of_harmonic": 24, "four_phonon_percent_of_heat_carrying_phonons_scattering": 8, "tunnelling_percent_of_conductivity": 9}, "structure": {"origin_choice": 2, "cell": {"a": 9.28}, "sites": [["Ca", "8a", 0.125, 0.125, 0.125], ["In", "16d", 0.5, 0.5, 0.5], ["O", "32e", 0.264, 0.264, 0.264]], "relaxed_in": "r²SCAN", "starting_structure": "a calculated one from the Materials Project"}, "ground_state": {"method": "r²SCAN", "program": "dft", "energy_above_hull_meV_per_atom": 16, "magnetic_order": "none"}, "notes_on_the_results": {"notes": ["The conductivity would be 8% higher without four-phonon scattering, and unchanged in the relaxation-time approximation.", "Our own correction for the longest sound waves, which phono3py's mesh samples poorly, gives 14% of the conductivity.", "Tunnelling isn't calculated again for the mean values without four-phonon scattering, with one isotope of each element and in grains, but is held at 0.60 W/(m K).", "By the fitted force constants, the lowest optical mode at Γ is 94 cm⁻¹, with 92% of its kinetic energy on In; and the lowest mode of the waves that double the cell, at L, is 60 cm⁻¹, moving the atoms mostly across the wavevector, with 76% of its kinetic energy on In and 18% on O.", "A separate calculation of its harmonic spectrum, by frozen waves, found no imaginary mode at its own wavevectors.", "The remaining notes are on the crystal's structure and ground state.", "The crystal lies 16 meV per atom above another structure of this formula, one built by analogy with a form of SrIn₂O₄, in space group Pnma."]}, "run_times": {"this_property": ["Drawing of randomly displaced supercells: 1 s on 4 vCPUs (AMD EPYC).", "r²SCAN single point, 16 runs: from 12 s (42 atoms, 4 k-points) to 21 s (42 atoms, 2×2×2 k-mesh) on 4 vCPUs (AMD EPYC), summing to 4.6 min.", "r²SCAN single point, 32 runs: from 8 s (70 atoms, 4 k-points) to 21 s (70 atoms, 12 k-points) on 16 vCPUs (AMD EPYC), summing to 6.1 min.", "r²SCAN DFPT permittivity and Born charges with their ground state (14 atoms, 4×4×4 k-mesh, further k-points of its own for the field's response): 9 s on 16 vCPUs (AMD EPYC).", "phono3py and FourPhonon, phonon Boltzmann transport with three-phonon scattering and randomly sampled four-phonon processes, after a fit of force constants to given forces (14 atoms, 729 three-phonon q-points): 96 s on 16 vCPUs (AMD EPYC).", "Together these used 2.4 vCPU-hours."]}}